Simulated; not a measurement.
{"formula": "YSc2MgZn4", "space_group": "R-3m", "property": "orbital make-up of the electronic states", "method": {"name": "r²SCAN, with Löwdin's projections of the states", "program": "our DFT code", "known_error": "In our tests on 61 crystals, our DFT code and VASP agreed within 0.05 eV on a centre and 1 point on a share nine times in ten, but another choice of orbitals often changes a share by 10 to 60% of itself, and typically moves a centre by 0.1 eV, or by 0.3 for an early metal's d and 0.7 for a metal's p."}, "notes": ["Our DFT code projects the states on free atoms' orbitals, made orthogonal by Löwdin's method, and our own script averages over energy, so counts and shares are approximate.", "A shell's centre is the mean energy of the middle 80% of its filled states, over all its element's atoms, and its marks are the means around their 10% and 90% points. Its count includes its share of the bonds, so a formally empty shell has one too.", "In our tests against measurement (in arXiv:1505.05245 and arXiv:2007.11150), r²SCAN put the d states of Zn and Cd 1.6 to 3.2 eV too high.", "Energies are from the Fermi level, and states are counted down to −17 eV. A shell may have gaps between its marks, so its centre is a mean and needn't be a level. Weight in a distant band can pull a mark far out, and the centre too.", "Densities of states are of both spins, and are converged to about 5%, except beside narrow peaks and in dips. Those at the Fermi level are averaged over about 0.1 eV, so beside a steep edge they take in its tail.", "The rest of the states lies in shells that aren't named, such as most elements' outer s, or in no orbital, as between the atoms. Most metals' empty p shells aren't projected on, so their neighbours' counts and shares take in part of that weight.", "The d shells of Y and Sc are wide enough to take in part of the neighbours' states, so their weight in the filled states and at the Fermi level can be too high."], "values": {"filled_shells": {"Y 4d": {"electrons_per_atom": 2.8, "centre_eV": -1.82, "lower_mark_eV": -5.0, "upper_mark_eV": -0.3}, "Sc 3d": {"electrons_per_atom": 2.2, "centre_eV": -1.53, "lower_mark_eV": -4.5, "upper_mark_eV": -0.2}, "Zn 3d": {"electrons_per_atom": 9.9, "centre_eV": -7.33, "lower_mark_eV": -7.5, "upper_mark_eV": -7.2}}, "states_at_the_fermi_level_per_eV_per_atom": 0.65, "mean_states_per_eV_per_atom_in_ranges_from_the_fermi_level": {"−1.5 to 0 eV": 0.61, "−0.3 to 0 eV": 0.59, "0 to 0.3 eV": 0.64, "0 to 1.5 eV": 0.62}, "shares_at_the_fermi_level_percent": {"Sc 3d": 44, "Y 4d": 25, "Zn 3d": 1, "the rest": 30}, "states_at_the_fermi_level_per_eV_per_atom_of_its_element": {"Y 4d": 1.3, "Sc 3d": 1.14, "Zn 3d": 0.014}}, "structure": {"cell": {"a": 4.724, "c": 23.919}, "sites": [["Y", "3a", 0, 0, 0], ["Sc", "6c", 0, 0, 0.2438], ["Mg", "3b", 0, 0, 0.5], ["Zn", "6c", 0, 0, 0.1248], ["Zn", "6c", 0, 0, 0.3808]], "relaxed_in": "r²SCAN", "starting_structure": "a calculated one from the Alexandria database"}, "ground_state": {"method": "r²SCAN", "program": "our DFT code", "energy_above_hull_meV_per_atom": 64, "magnetic_order": "none"}, "notes_on_the_results": {"notes": ["Within 1.5 eV of the Fermi level the density of states, per eV and atom and averaged over about 0.1 eV, is highest (0.95) at +1.45 eV. Within 1.5 eV of the Fermi level it is lowest (0.38) at +0.60 eV."]}, "run_times": {"this_property": ["Our DFT code, r²SCAN single point with density of states (8 atoms, 9×9×9 k-mesh, 16×16×16 k-mesh for the density of states): 36 s on 16 vCPUs (Intel Xeon)."]}}